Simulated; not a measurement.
{"formula": "La2Be2O5", "space_group": "C2/c", "property": "orbital make-up of the electronic states", "method": {"name": "r²SCAN, with Löwdin's projections of the states", "program": "our DFT code", "known_error": "In our tests on 61 crystals, our DFT code and VASP agreed within 0.05 eV on a centre and 1 point on a share nine times in ten, but another choice of orbitals often changes a share by 10 to 60% of itself, and typically moves a centre by 0.1 eV, or by 0.3 for an early metal's d and 0.7 for a metal's p."}, "notes": ["Our DFT code projects the states on free atoms' orbitals, made orthogonal by Löwdin's method, and our own script averages over energy, so counts and shares are approximate.", "A shell's centre is the mean energy of the middle 80% of its filled states, over all its element's atoms, and its marks are the means around their 10% and 90% points. Its count includes its share of the bonds, so a formally empty shell has one too.", "What a shell has below the lowest energy that is counted, as in the 2s bands of N, O and F, is left out, so its count can be short.", "Energies are from the valence-band top, and states are counted down to −12 eV. A shell may have gaps between its marks, so its centre is a mean and needn't be a level. Weight in a distant band can pull a mark far out, and the centre too.", "The shares of the highest filled and the lowest empty state are means over any states that are degenerate with them. Those within 0.3 eV can differ, since a flatter band nearby can outweigh that state.", "The rest of the states lies in shells that aren't named, such as most elements' outer s, or in no orbital, as between the atoms. Most metals' empty p shells aren't projected on, so their neighbours' counts and shares take in part of that weight.", "The d shell of La is wide enough to take in part of the neighbours' states, so its weight in the filled states can be too high.", "The f shell of La is empty in the free atom, so its count is mixed in from other states, and its weight in the filled states depends much on the projection.", "r²SCAN puts the empty f levels of La too low, so their share of the lowest empty states can be too high.", "The remaining notes are on the crystal's structure and ground state.", "The gap in r²SCAN is typically 20 to 30% too narrow, by our tests."], "values": {"filled_shells": {"La 5d": {"electrons_per_atom": 1.1, "centre_eV": -2.52, "lower_mark_eV": -4.6, "upper_mark_eV": -1.0}, "La 4f": {"electrons_per_atom": 0.2, "centre_eV": -1.66, "lower_mark_eV": -3.8, "upper_mark_eV": -0.5}, "O 2p": {"electrons_per_atom": 4.9, "centre_eV": -2.15, "lower_mark_eV": -4.6, "upper_mark_eV": -0.7}}, "shares_within_0.3_eV_of_the_valence_band_top_percent": {"O 2p": 92, "La 5d": 3, "La 4f": 2, "the rest": 3}, "shares_within_0.3_eV_of_the_conduction_band_bottom_percent": {"La 4f": 51, "La 5d": 39, "O 2p": 4, "the rest": 6}, "shares_of_the_highest_filled_state_percent": {"O 2p": 94, "La 5d": 3, "La 4f": 1, "the rest": 2}, "shares_of_the_lowest_empty_state_percent": {"La 5d": 45, "La 4f": 44, "O 2p": 3, "the rest": 7}}, "structure": {"cell": {"a": 7.533, "b": 7.35, "c": 7.432, "beta": 91.55}, "sites": [["La", "8f", 0.2369, 0.4646, 0.6957], ["Be", "8f", 0.0306, 0.2175, 0.9696], ["O", "4a", 0, 0, 0], ["O", "4c", 0.25, 0.25, 0], ["O", "4e", 0, 0.7492, 0.25], ["O", "8f", 0.0982, 0.3434, 0.4167]], "relaxed_in": "r²SCAN", "starting_structure": "a calculated one from the Materials Project"}, "ground_state": {"method": "r²SCAN", "program": "our DFT code", "energy_above_hull_meV_per_atom": 10, "magnetic_order": "none"}, "run_times": {"this_property": ["Our DFT code, r²SCAN single point with density of states (18 atoms, 100 k-points, 968-point k-mesh for the density of states): 31 s on 16 vCPUs (AMD EPYC)."]}}